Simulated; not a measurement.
{"formula": "Ca3MgSi2O8", "space_group": "C2/c", "property": "spin–orbit splittings at the band edges", "method": {"name": "r²SCAN with spin–orbit coupling", "program": "dft", "known_error": "In our tests on 11 semiconductors with no atom heavier than tellurium, r²SCAN's split-off energies were typically 5% under the measured ones (in Carrier and Wei, arXiv:cond-mat/0403409), while its gaps are usually too narrow, and its spin splittings have had only one test against measurement (Sakano et al., arXiv:1205.3005)."}, "notes": ["The bands, and so the gap, were made self-consistent with spin–orbit coupling, with no atom moved.", "The crystal has an inversion, which with time reversal keeps every level twofold, so no band's spins are split.", "Coordinates of k are in the reciprocal axes of the conventional cell.", "The remaining notes are on the crystal's structure and ground state.", "The gap in r²SCAN is typically 20 to 30% too narrow, by our tests."], "values": {"r²SCAN_gap_without_the_coupling_eV": 5.77, "r²SCAN_gap_with_the_coupling_eV": 5.77, "valence_top_at": "zone-boundary point k = (0.5, 0.5, 0)", "conduction_bottom_at": "Γ", "valence_spin_splitting_meV": 0, "valence_spin_splitting_coefficient_α_eV_Å": 0, "conduction_spin_splitting_meV": 0, "conduction_spin_splitting_coefficient_α_eV_Å": 0}, "structure": {"cell": {"a": 9.394, "b": 5.273, "c": 13.258, "beta": 91.85}, "sites": [["Ca", "4e", 0, 0.0783, 0.25], ["Ca", "8f", 0.1753, 0.4829, 0.5873], ["Mg", "4a", 0, 0, 0], ["Si", "8f", 0.1519, 0.4791, 0.8626], ["O", "8f", 0.0548, 0.3177, 0.4246], ["O", "8f", 0.0788, 0.2013, 0.8758], ["O", "8f", 0.1646, 0.4145, 0.2499], ["O", "8f", 0.1949, 0.02, 0.0747]], "relaxed_in": "r²SCAN", "starting_structure": "a calculated one from the Open Quantum Materials Database"}, "ground_state": {"method": "r²SCAN", "program": "dft", "energy_above_hull_meV_per_atom": 18, "magnetic_order": "none"}, "notes_on_the_results": {"notes": ["Without the coupling, neither edge is a threefold level that lies clear of the other bands, so no split-off energy is given."]}, "run_times": {"this_property": ["r²SCAN+SOC single point with band energies (28 atoms, 30 k-points, with a search for the band edges over many further k-points): 60 s on 16 vCPUs (AMD EPYC)."]}}